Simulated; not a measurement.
{"material": "VRh₃ on GaAs(110)", "family": "metallic compounds on III–V and II–VI semiconductors", "design": {"semiconductor": "GaAs", "face": "(110)", "contact": "VRh3"}, "name": "VRh₃ on GaAs(110)", "semiconductor": "GaAs", "semiconductor_face": "(110)", "contact": "VRh3", "contact_structure": "relaxed from COD 1523066", "contact_space_group": "Pm-3m", "spin": "none, so any magnetic order is left out", "terminating_element": null, "segregated_element": null, "method": "Periodic cells of alternating semiconductor and contact, each with two interfaces and its own orientation of the contact, which takes the strain. The learned potential PET-MAD chose each cell's endings and arrangement. Our DFT code then relaxed all but the semiconductor's middle in r²SCAN (PAW, 480 eV). A barrier joins r²SCAN's Fermi level to the bulk's HSE06 band edges through the electrostatic potential in that middle, with spin–orbit coupling in the valence edge. It and the interface energy are means of the cell's two interfaces. The interface energy is against the bulk semiconductor and the strained contact, whose strain energy is the learned potential's, at the chemical potentials given, which are in the middle of any range that is left free, and against the pure element for any added atoms. That with no reservoir has each cell at the potentials that favour it least, of those that the two crystals allow. A relaxation has settled once its forces are under 0.12 eV/Å and the next step promises under 0.03 eV, or once they are under 0.35 eV/Å and two steps have gained under 0.03 eV.", "check_against_measurements": {"summary": "This method failed its comparison with measurements on such contacts. Against 47 published barriers of cleanly laid contacts on III–V crystals, nearly all pure metals and two on an antimony-covered face, it was 0.30 eV off (root mean square), and 0.19 eV too low on average. The difference between two contacts on one crystal was 0.22 eV off, which is worse than the 0.17 eV of predicting none, though the difference between two semiconductors under one metal did beat that. These compounds, the ordered alloys and interface energies are unchecked. So these values are this method's, and aren't known to be a real contact's.", "properties": {}}, "notes": ["arsenic's chemical potential is against its layers as r²SCAN relaxed them, which lie much further apart than in grey arsenic", "every interface is clean and at 0 K; the search lets the outer 3 to 4 Å of each crystal mix, which for a reactive metal can take up most or all of the contact, as that may be only 11 Å thick", "the search is short and can miss the lowest arrangement, and the barriers have no image lowering or band bending", "the k-mesh is shifted to leave out the zone's centre, so states at a band's very edge aren't sampled; a negative barrier means that the Fermi level lies in the band, and its size is rough", "VASP supplied the band edges' small steps from the k-mesh to the true extrema, and the spin–orbit shift"], "caution": "Some of these results are doubtful; see the notes after them.", "electron_barrier_eV": 0.57, "hole_barrier_eV": 0.66, "hse06_band_gap_eV": 1.23, "interface_energy_J_per_m2": 0.51, "interface_energy_with_no_reservoir_J_per_m2": 0.83, "values_are": "means over the cells", "cells_without_a_result": 0, "barrier_standard_error_eV": 0.08, "barrier_standard_error_is": "from the 0.14 eV by which such a contact's cells usually scatter", "chemical_potentials_against_the_elements_eV": {"Ga": -0.45, "As": -0.45, "V": -0.83, "Rh": -0.28}, "cells": [{"contact_face": "(100)", "contact_strains_percent": [6.2, 0.2], "area_angstrom2": 91.0, "formula": "As56Ga56Rh86V24", "electron_barrier_eV": 0.46, "hole_barrier_eV": 0.76, "interface_energy_J_per_m2": 0.38, "k_mesh": [6, 2, 1], "largest_force_eV_per_angstrom": 0.086, "relaxation_settled": true, "thickest_mixed_layer_angstrom": 0.6, "contact_atoms": 110, "contact_atoms_over_3.6_angstrom_from_the_semiconductors": 70, "structure_from_the_learned_potential": {"lattice_angstrom": [[0.0, 5.671, 0.0], [-16.039, 0.0, 0.0], [7.348, -0.001, 44.342]], "species": ["Rh", "Rh", "Rh", "Rh", "Rh", "V", "V", "Rh", "V", "V", "V", "V", "Rh", "Rh", "Rh", "Rh", "Rh", "Rh", "Rh", "Rh", "Rh", "Rh", "Rh", "Rh", "As", "Ga", "Ga", "Ga", "Ga", "As", "As", "As", "Rh", "As", "As", "Ga", "As", "As", "Ga", "Ga", "Ga", "Ga", "Ga", "Ga", "Ga", "As", "As", "As", "As", "Ga", "As", "Ga", "As", "Ga", "As", "Ga", "As", "Ga", "As", "Ga", "As", "Ga", "As", "Ga", "As", "Ga", "As", "Ga", "As", "Ga", "As", "Ga", "As", "Ga", "As", "Ga", "As", "Ga", "As", "Ga", "As", "Ga", "As", "Ga", "As", "Ga", "As", "Ga", "As", "Ga", "As", "Ga", "As", "Ga", "As", "Ga", "As", "Ga", "As", "Ga", "As", "Ga", "As", "Ga", "As", "As", "As", "As", "As", "Ga", "Ga", "Ga", "Ga", "Ga", "Ga", "Ga", "Ga", "As", "As", "As", "As", "As", "As", "Ga", "Ga", "As", "As", "Ga", "Ga", "Rh", "As", "As", "As", "Ga", "Ga", "Ga", "Ga", "As", "Rh", "Rh", "Rh", "Rh", "Rh", "Rh", "Rh", "Rh", "Rh", "Rh", "Rh", "Rh", "V", "V", "V", "V", "V", "Rh", "V", "Rh", "Rh", "Rh", "Rh", "Rh", "Rh", "Rh", "Rh", "Rh", "Rh", "Rh", "Rh", "Rh", "Rh", "Rh", "Rh", "Rh", "V", "V", "V", "V", "V", "V", "Rh", "Rh", "Rh", "Rh", "Rh", "Rh", "Rh", "Rh", "Rh", "Rh", "Rh", "Rh", "Rh", "Rh", "Rh", "Rh", "Rh", "Rh", "V", "V", "V", "V", "V", "V", "Rh", "Rh", "Rh", "Rh", "Rh", "Rh", "Rh", "Rh", "Rh", "Rh", "Rh", "Rh", "Rh", "Rh", "Rh", "Rh", "Rh", "Rh"], "cartesian_positions_angstrom": [[-0.003, 4.812, -15.83], [-2.707, 1.748, -15.772], [-13.338, 1.747, -15.776], [-5.337, 4.771, -15.702], [-10.707, 4.774, -15.708], [-8.021, 4.773, -15.727], [-2.677, 4.844, -15.702], [-8.022, 1.51, -15.664], [-13.366, 4.842, -15.704], [-5.296, 1.652, -15.681], [-10.747, 1.652, -15.688], [-0.004, 1.706, -15.672], [-6.718, 3.128, -14.162], [-9.331, 3.129, -14.166], [-14.714, 0.42, -13.952], [-1.33, 0.418, -13.952], [-14.719, 3.287, -14.122], [-1.329, 3.29, -14.119], [-3.98, 0.476, -13.838], [-12.065, 0.476, -13.843], [-3.993, 3.27, -13.92], [-12.055, 3.275, -13.923], [-9.355, 5.823, -13.62], [-6.69, 5.822, -13.616], [-16.041, 4.612, -12.492], [-13.589, 1.99, -12.365], [-2.453, 1.989, -12.362], [-10.591, 1.986, -12.348], [-5.457, 1.988, -12.343], [-11.148, 4.701, -12.202], [-4.895, 4.701, -12.199], [-8.026, 4.338, -12.176], [-8.027, 1.922, -11.901], [-2.048, 1.319, -10.057], [-13.982, 1.318, -10.058], [-16.035, 5.569, -10.139], [-9.962, 1.548, -9.986], [-6.068, 1.549, -9.982], [-8.013, 5.673, -10.04], [-11.905, 5.652, -9.959], [-4.126, 5.651, -9.96], [-14.038, 2.79, -8.055], [-1.997, 2.79, -8.054], [-10.003, 2.899, -7.953], [-6.03, 2.901, -7.95], [-16.037, 4.217, -8.074], [-8.018, 4.298, -8.018], [-4.004, 4.22, -8.005], [-12.03, 4.219, -8.005], [-12.029, 0.0, -6.015], [-14.034, 1.418, -6.015], [-8.019, 0.0, -6.015], [-10.024, 1.418, -6.015], [-4.01, 0.0, -6.015], [-6.015, 1.418, -6.015], [0.0, 0.0, -6.015], [-2.005, 1.418, -6.015], [-10.024, 2.835, -4.01], [-12.029, 4.253, -4.01], [-6.015, 2.835, -4.01], [-8.019, 4.253, -4.01], [-2.005, 2.835, -4.01], [-4.01, 4.253, -4.01], [-14.034, 2.835, -4.01], [0.0, 4.253, -4.01], [-8.019, 0.0, -2.005], [-10.024, 1.418, -2.005], [-4.01, 0.0, -2.005], [-6.015, 1.418, -2.005], [0.0, 0.0, -2.005], [-2.005, 1.418, -2.005], [-12.029, 0.0, -2.005], [-14.034, 1.418, -2.005], [-6.015, 2.835, 0.0], [-8.019, 4.253, 0.0], [-2.005, 2.835, 0.0], [-4.01, 4.253, 0.0], [-14.034, 2.835, 0.0], [0.0, 4.253, 0.0], [-10.024, 2.835, 0.0], [-12.029, 4.253, 0.0], [-4.01, 0.0, 2.005], [-6.015, 1.418, 2.005], [0.0, 0.0, 2.005], [-2.005, 1.418, 2.005], [-12.029, 0.0, 2.005], [-14.034, 1.418, 2.005], [-8.019, 0.0, 2.005], [-10.024, 1.418, 2.005], [-2.005, 2.835, 4.01], [-4.01, 4.253, 4.01], [-14.034, 2.835, 4.01], [0.0, 4.253, 4.01], [-10.024, 2.835, 4.01], [-12.029, 4.253, 4.01], [-6.015, 2.835, 4.01], [-8.019, 4.253, 4.01], [0.0, 0.0, 6.015], [-2.005, 1.418, 6.015], [-12.029, 0.0, 6.015], [-14.034, 1.418, 6.015], [-8.019, 0.0, 6.015], [-10.024, 1.418, 6.015], [-4.01, 0.0, 6.015], [-6.015, 1.418, 6.015], [-0.01, 4.252, 8.013], [-12.023, 4.253, 8.014], [-8.007, 4.241, 8.037], [-4.026, 4.242, 8.039], [-14.036, 2.871, 7.978], [-10.007, 2.838, 8.008], [-2.026, 2.837, 8.009], [-6.016, 2.795, 8.056], [-16.017, 5.742, 9.946], [-12.056, 5.744, 9.948], [-8.025, 5.615, 10.071], [-4.012, 5.616, 10.073], [-14.037, 1.482, 9.991], [-10.024, 1.384, 10.002], [-2.011, 1.383, 10.002], [-6.019, 1.359, 10.105], [-12.091, 4.39, 11.987], [-15.985, 4.391, 11.986], [-10.155, 2.813, 11.957], [-1.881, 2.811, 11.957], [-3.961, 4.139, 12.067], [-8.074, 4.142, 12.069], [-14.039, 2.84, 12.026], [-6.018, 2.728, 12.154], [-14.035, 4.757, 13.909], [-14.038, 1.506, 14.161], [-10.908, 1.869, 14.206], [-1.127, 1.866, 14.204], [-11.472, 4.821, 14.35], [-0.565, 4.816, 14.348], [-8.469, 4.825, 14.37], [-3.567, 4.824, 14.366], [-6.022, 1.772, 14.504], [-12.705, 2.976, 15.613], [-15.37, 2.976, 15.613], [-10.007, 0.437, 15.923], [-2.029, 0.432, 15.919], [-9.997, 3.312, 15.846], [-2.043, 3.307, 15.843], [-4.694, 0.45, 16.125], [-7.344, 0.448, 16.13], [-7.349, 3.25, 15.96], [-4.692, 3.254, 15.958], [-15.343, 0.284, 16.171], [-12.73, 0.284, 16.178], [-6.018, 4.537, 17.674], [-11.315, 4.486, 17.688], [-0.724, 4.482, 17.682], [-3.344, 2.003, 17.706], [-8.695, 2.006, 17.711], [-14.041, 4.334, 17.669], [-14.041, 1.93, 17.73], [-0.684, 1.931, 17.709], [-11.353, 1.936, 17.713], [-3.311, 4.581, 17.78], [-8.725, 4.582, 17.785], [-6.018, 1.974, 17.839], [-15.376, 0.348, 19.41], [-12.705, 3.206, 19.645], [-4.676, 0.422, 19.497], [-1.999, 3.234, 19.668], [-10.046, 0.417, 19.481], [-7.363, 3.268, 19.695], [-1.997, 0.415, 19.478], [-15.376, 3.2, 19.645], [-7.365, 0.432, 19.497], [-4.672, 3.265, 19.691], [-12.709, 0.352, 19.411], [-10.041, 3.24, 19.676], [-0.664, 4.819, 21.35], [-14.044, 1.616, 21.327], [-6.015, 4.854, 21.362], [-3.339, 1.652, 21.362], [-11.38, 4.827, 21.351], [-8.693, 1.656, 21.358], [-0.652, 1.68, 21.359], [-14.046, 4.751, 21.344], [-6.012, 1.716, 21.382], [-3.327, 4.784, 21.377], [-11.398, 1.684, 21.358], [-8.708, 4.795, 21.376], [-15.377, 0.384, 23.268], [-12.717, 3.231, 23.072], [-4.674, 0.402, 23.286], [-2.001, 3.219, 23.076], [-10.04, 0.417, 23.271], [-7.358, 3.252, 23.073], [-1.999, 0.397, 23.278], [-15.378, 3.221, 23.082], [-7.357, 0.419, 23.275], [-4.676, 3.254, 23.077], [-12.715, 0.386, 23.273], [-10.042, 3.239, 23.062], [-0.668, 4.453, 25.015], [-14.048, 1.986, 24.997], [-6.018, 4.491, 24.984], [-3.333, 1.992, 24.994], [-11.373, 4.487, 24.98], [-8.696, 2.019, 24.984], [-0.669, 1.918, 25.006], [-14.062, 4.517, 24.991], [-6.007, 1.959, 24.973], [-3.317, 4.52, 24.991], [-11.387, 1.949, 24.972], [-8.702, 4.552, 24.967], [-15.378, 0.367, 26.706], [-12.718, 3.249, 26.871], [-4.675, 0.403, 26.674], [-2.008, 3.188, 26.936], [-10.042, 0.428, 26.657], [-7.351, 3.265, 26.85], [-2.011, 0.374, 26.703], [-15.378, 3.188, 26.94], [-7.353, 0.435, 26.652], [-4.67, 3.254, 26.868], [-12.715, 0.401, 26.681], [-10.039, 3.262, 26.852]]}, "structure_relaxed_in_r2scan": {"lattice_angstrom": [[0.0, 5.671, 0.0], [-16.039, 0.0, 0.0], [7.347, -0.012, 44.383]], "species": ["Rh", "Rh", "Rh", "Rh", "Rh", "V", "V", "Rh", "V", "V", "V", "V", "Rh", "Rh", "Rh", "Rh", "Rh", "Rh", "Rh", "Rh", "Rh", "Rh", "Rh", "Rh", "As", "Ga", "Ga", "Ga", "Ga", "As", "As", "As", "Rh", "As", "As", "Ga", "As", "As", "Ga", "Ga", "Ga", "Ga", "Ga", "Ga", "Ga", "As", "As", "As", "As", "Ga", "As", "Ga", "As", "Ga", "As", "Ga", "As", "Ga", "As", "Ga", "As", "Ga", "As", "Ga", "As", "Ga", "As", "Ga", "As", "Ga", "As", "Ga", "As", "Ga", "As", "Ga", "As", "Ga", "As", "Ga", "As", "Ga", "As", "Ga", "As", "Ga", "As", "Ga", "As", "Ga", "As", "Ga", "As", "Ga", "As", "Ga", "As", "Ga", "As", "Ga", "As", "Ga", "As", "Ga", "As", "As", "As", "As", "As", "Ga", "Ga", "Ga", "Ga", "Ga", "Ga", "Ga", "Ga", "As", "As", "As", "As", "As", "As", "Ga", "Ga", "As", "As", "Ga", "Ga", "Rh", "As", "As", "As", "Ga", "Ga", "Ga", "Ga", "As", "Rh", "Rh", "Rh", "Rh", "Rh", "Rh", "Rh", "Rh", "Rh", "Rh", "Rh", "Rh", "V", "V", "V", "V", "V", "Rh", "V", "Rh", "Rh", "Rh", "Rh", "Rh", "Rh", "Rh", "Rh", "Rh", "Rh", "Rh", "Rh", "Rh", "Rh", "Rh", "Rh", "Rh", "V", "V", "V", "V", "V", "V", "Rh", "Rh", "Rh", "Rh", "Rh", "Rh", "Rh", "Rh", "Rh", "Rh", "Rh", "Rh", "Rh", "Rh", "Rh", "Rh", "Rh", "Rh", "V", "V", "V", "V", "V", "V", "Rh", "Rh", "Rh", "Rh", "Rh", "Rh", "Rh", "Rh", "Rh", "Rh", "Rh", "Rh", "Rh", "Rh", "Rh", "Rh", "Rh", "Rh"], "cartesian_positions_angstrom": [[-0.004, 4.789, -15.842], [-2.697, 1.802, -15.76], [-13.345, 1.803, -15.762], [-5.356, 4.752, -15.72], [-10.686, 4.754, -15.723], [-8.02, 4.779, -15.796], [-2.658, 4.796, -15.695], [-8.018, 1.53, -15.668], [-13.383, 4.802, -15.699], [-5.317, 1.693, -15.68], [-10.722, 1.693, -15.683], [-0.002, 1.785, -15.63], [-6.725, 3.164, -14.114], [-9.316, 3.165, -14.119], [-14.723, 0.432, -14.0], [-1.32, 0.43, -13.998], [-14.719, 3.317, -14.079], [-1.321, 3.314, -14.075], [-3.967, 0.471, -13.884], [-12.075, 0.472, -13.888], [-3.998, 3.281, -13.904], [-12.044, 3.281, -13.906], [-9.354, 5.852, -13.639], [-6.689, 5.851, -13.636], [-16.039, 4.683, -12.474], [-13.611, 1.952, -12.38], [-2.432, 1.951, -12.378], [-10.589, 1.956, -12.365], [-5.453, 1.954, -12.361], [-11.171, 4.737, -12.208], [-4.872, 4.736, -12.204], [-8.022, 4.418, -12.16], [-8.024, 1.999, -11.844], [-2.064, 1.312, -10.041], [-13.973, 1.312, -10.042], [-16.037, 5.575, -10.136], [-9.956, 1.536, -9.983], [-6.08, 1.534, -9.981], [-8.018, 5.66, -10.008], [-11.896, 5.65, -9.95], [-4.14, 5.648, -9.949], [-14.038, 2.79, -8.064], [-1.999, 2.79, -8.064], [-10.004, 2.89, -7.962], [-6.034, 2.891, -7.961], [-16.038, 4.222, -8.066], [-8.019, 4.289, -7.989], [-4.007, 4.216, -7.995], [-12.03, 4.218, -7.996], [-12.029, 0.0, -6.015], [-14.034, 1.418, -6.015], [-8.019, 0.0, -6.015], [-10.024, 1.418, -6.015], [-4.01, 0.0, -6.015], [-6.015, 1.418, -6.015], [0.0, 0.0, -6.015], [-2.005, 1.418, -6.015], [-10.024, 2.835, -4.01], [-12.029, 4.253, -4.01], [-6.015, 2.835, -4.01], [-8.019, 4.253, -4.01], [-2.005, 2.835, -4.01], [-4.01, 4.253, -4.01], [-14.034, 2.835, -4.01], [0.0, 4.253, -4.01], [-8.019, 0.0, -2.005], [-10.024, 1.418, -2.005], [-4.01, 0.0, -2.005], [-6.015, 1.418, -2.005], [0.0, 0.0, -2.005], [-2.005, 1.418, -2.005], [-12.029, 0.0, -2.005], [-14.034, 1.418, -2.005], [-6.015, 2.835, 0.0], [-8.019, 4.253, 0.0], [-2.005, 2.835, 0.0], [-4.01, 4.253, 0.0], [-14.034, 2.835, 0.0], [0.0, 4.253, 0.0], [-10.024, 2.835, 0.0], [-12.029, 4.253, 0.0], [-4.01, 0.0, 2.005], [-6.015, 1.418, 2.005], [0.0, 0.0, 2.005], [-2.005, 1.418, 2.005], [-12.029, 0.0, 2.005], [-14.034, 1.418, 2.005], [-8.019, 0.0, 2.005], [-10.024, 1.418, 2.005], [-2.005, 2.835, 4.01], [-4.01, 4.253, 4.01], [-14.034, 2.835, 4.01], [0.0, 4.253, 4.01], [-10.024, 2.835, 4.01], [-12.029, 4.253, 4.01], [-6.015, 2.835, 4.01], [-8.019, 4.253, 4.01], [0.0, 0.0, 6.015], [-2.005, 1.418, 6.015], [-12.029, 0.0, 6.015], [-14.034, 1.418, 6.015], [-8.019, 0.0, 6.015], [-10.024, 1.418, 6.015], [-4.01, 0.0, 6.015], [-6.015, 1.418, 6.015], [-0.009, 4.248, 8.002], [-12.022, 4.248, 8.002], [-8.005, 4.246, 8.033], [-4.027, 4.246, 8.032], [-14.035, 2.87, 7.971], [-10.007, 2.838, 8.014], [-2.025, 2.838, 8.013], [-6.016, 2.793, 8.062], [-16.01, 5.728, 9.947], [-12.062, 5.729, 9.948], [-8.028, 5.615, 10.078], [-4.006, 5.614, 10.078], [-14.036, 1.473, 9.954], [-10.03, 1.377, 9.992], [-2.004, 1.376, 9.99], [-6.017, 1.358, 10.094], [-12.104, 4.371, 11.972], [-15.969, 4.37, 11.97], [-10.167, 2.807, 11.946], [-1.867, 2.806, 11.944], [-3.948, 4.131, 12.043], [-8.087, 4.133, 12.046], [-14.036, 2.817, 11.991], [-6.018, 2.734, 12.144], [-14.039, 4.828, 13.835], [-14.037, 1.577, 14.145], [-10.892, 1.893, 14.2], [-1.146, 1.892, 14.198], [-11.471, 4.783, 14.354], [-0.567, 4.781, 14.353], [-8.451, 4.78, 14.378], [-3.586, 4.777, 14.375], [-6.02, 1.838, 14.472], [-12.706, 3.009, 15.63], [-15.37, 3.006, 15.626], [-10.017, 0.437, 15.899], [-2.022, 0.437, 15.896], [-9.985, 3.298, 15.88], [-2.053, 3.297, 15.876], [-4.699, 0.469, 16.07], [-7.34, 0.472, 16.073], [-7.336, 3.259, 15.994], [-4.7, 3.257, 15.993], [-15.334, 0.322, 16.104], [-12.745, 0.323, 16.105], [-6.017, 4.611, 17.624], [-11.338, 4.518, 17.673], [-0.701, 4.518, 17.671], [-3.36, 1.952, 17.686], [-8.677, 1.957, 17.69], [-14.042, 4.358, 17.657], [-14.04, 1.936, 17.783], [-0.665, 1.906, 17.711], [-11.376, 1.909, 17.713], [-3.321, 4.627, 17.75], [-8.715, 4.629, 17.752], [-6.016, 1.944, 17.834], [-15.369, 0.344, 19.414], [-12.708, 3.215, 19.624], [-4.666, 0.435, 19.537], [-1.998, 3.244, 19.641], [-10.051, 0.42, 19.49], [-7.369, 3.268, 19.67], [-1.989, 0.418, 19.488], [-15.371, 3.207, 19.625], [-7.371, 0.441, 19.536], [-4.668, 3.269, 19.669], [-12.713, 0.345, 19.418], [-10.043, 3.253, 19.642], [-0.676, 4.798, 21.357], [-14.043, 1.646, 21.34], [-6.018, 4.816, 21.355], [-3.342, 1.693, 21.351], [-11.365, 4.806, 21.358], [-8.694, 1.699, 21.352], [-0.652, 1.698, 21.369], [-14.048, 4.76, 21.358], [-6.012, 1.736, 21.394], [-3.322, 4.777, 21.38], [-11.396, 1.703, 21.364], [-8.708, 4.784, 21.379], [-15.379, 0.388, 23.269], [-12.718, 3.228, 23.089], [-4.672, 0.403, 23.276], [-2.0, 3.224, 23.106], [-10.043, 0.416, 23.265], [-7.356, 3.259, 23.103], [-1.996, 0.394, 23.281], [-15.374, 3.225, 23.101], [-7.358, 0.425, 23.267], [-4.671, 3.253, 23.105], [-12.714, 0.389, 23.264], [-10.042, 3.24, 23.094], [-0.67, 4.481, 25.03], [-14.036, 1.962, 25.012], [-6.019, 4.534, 25.019], [-3.348, 1.969, 25.011], [-11.371, 4.528, 25.019], [-8.694, 1.98, 25.015], [-0.665, 1.924, 25.012], [-14.06, 4.532, 25.002], [-6.005, 1.948, 24.991], [-3.317, 4.538, 25.006], [-11.391, 1.941, 24.991], [-8.7, 4.57, 24.976], [-15.382, 0.368, 26.746], [-12.725, 3.249, 26.884], [-4.671, 0.415, 26.729], [-2.002, 3.177, 26.953], [-10.046, 0.431, 26.703], [-7.344, 3.273, 26.835], [-2.006, 0.378, 26.748], [-15.384, 3.178, 26.957], [-7.345, 0.432, 26.702], [-4.664, 3.255, 26.881], [-12.716, 0.409, 26.731], [-10.048, 3.271, 26.834]]}}, {"contact_face": "(100)", "contact_strains_percent": [6.2, 0.2], "area_angstrom2": 90.9, "formula": "As57Ga56Rh67V18", "electron_barrier_eV": 0.65, "hole_barrier_eV": 0.57, "interface_energy_J_per_m2": 0.36, "rough_electron_barriers_at_the_semiconductors_upper_and_lower_faces_from_the_field_in_its_middle_eV": [0.86, 0.44], "k_mesh": [4, 2, 1], "largest_force_eV_per_angstrom": 0.085, "relaxation_settled": true, "thickest_mixed_layer_angstrom": 0.5, "contact_atoms": 85, "contact_atoms_over_3.6_angstrom_from_the_semiconductors": 44, "structure_from_the_learned_potential": {"lattice_angstrom": [[8.019, 0.0, 0.0], [0.0, 11.341, 0.0], [2.145, -1.403, 40.812]], "species": ["Rh", "Rh", "Rh", "Rh", "V", "Rh", "Rh", "V", "V", "V", "V", "V", "Rh", "Rh", "Rh", "Rh", "Rh", "Rh", "Rh", "Rh", "Rh", "Rh", "Rh", "Rh", "Ga", "As", "As", "Ga", "As", "As", "Ga", "Ga", "As", "As", "Ga", "Ga", "As", "As", "As", "Ga", "Ga", "Ga", "Ga", "Ga", "Ga", "As", "As", "As", "As", "Ga", "As", "Ga", "As", "Ga", "As", "Ga", "As", "Ga", "As", "Ga", "As", "Ga", "As", "Ga", "As", "Ga", "As", "Ga", "As", "Ga", "As", "Ga", "As", "Ga", "As", "Ga", "As", "Ga", "As", "Ga", "As", "Ga", "As", "Ga", "As", "Ga", "As", "Ga", "As", "Ga", "As", "Ga", "As", "Ga", "As", "Ga", "As", "Ga", "As", "Ga", "As", "Ga", "As", "Ga", "As", "As", "As", "As", "As", "Ga", "Ga", "Ga", "Ga", "Ga", "Ga", "Ga", "As", "As", "As", "Ga", "As", "As", "As", "Ga", "Ga", "Ga", "As", "As", "Rh", "Ga", "Ga", "Ga", "As", "Ga", "Ga", "As", "As", "As", "Rh", "Rh", "Rh", "Rh", "Rh", "Rh", "Rh", "Rh", "Rh", "Rh", "Rh", "Rh", "V", "V", "V", "V", "V", "Rh", "Rh", "V", "Rh", "Rh", "Rh", "Rh", "Rh", "Rh", "Rh", "Rh", "Rh", "Rh", "Rh", "Rh", "Rh", "Rh", "Rh", "Rh", "V", "V", "V", "V", "V", "V", "Rh", "Rh", "Rh", "Rh", "Rh", "Rh", "Rh", "Rh", "Rh", "Rh", "Rh", "Rh", "Rh", "Rh", "Rh", "Rh", "Rh", "Rh"], "cartesian_positions_angstrom": [[3.81, 2.217, -15.923], [0.247, 2.208, -15.919], [4.052, 6.165, -15.789], [8.007, 6.184, -15.788], [6.017, 4.302, -15.831], [7.995, 9.67, -15.772], [4.068, 9.674, -15.765], [6.041, 11.502, -15.793], [2.038, 4.052, -15.8], [2.028, 0.382, -15.742], [6.033, 7.926, -15.72], [2.025, 7.912, -15.711], [6.037, 2.24, -14.432], [4.077, 4.095, -14.173], [7.994, 4.103, -14.198], [8.017, 0.372, -14.114], [4.054, 0.377, -14.113], [2.031, 2.276, -13.959], [2.023, 5.975, -13.962], [6.032, 6.006, -13.913], [2.024, 9.848, -13.915], [6.034, 9.828, -13.844], [0.023, 7.914, -13.668], [4.018, 7.914, -13.674], [4.368, 2.236, -12.523], [4.021, 5.718, -12.479], [8.039, 5.711, -12.484], [7.729, 2.251, -12.546], [8.05, 10.096, -12.369], [4.017, 10.097, -12.372], [2.02, 7.922, -12.205], [6.029, 7.923, -12.172], [2.022, 3.004, -11.546], [6.01, 1.527, -10.303], [4.114, 11.236, -10.076], [7.925, 11.246, -10.086], [2.014, 1.19, -9.942], [2.014, 7.202, -9.895], [6.026, 7.173, -9.879], [4.004, 5.793, -9.943], [0.025, 5.788, -9.948], [6.015, 2.77, -8.106], [2.007, 2.772, -8.03], [2.005, 8.595, -7.933], [6.02, 8.564, -7.92], [4.007, 4.204, -8.075], [8.028, 4.203, -8.077], [4.035, 9.942, -8.008], [7.997, 9.95, -8.013], [0.0, 0.0, -6.015], [6.015, 7.088, -6.015], [0.0, 5.671, -6.015], [6.015, 1.418, -6.015], [4.01, 0.0, -6.015], [2.005, 7.088, -6.015], [4.01, 5.671, -6.015], [2.005, 1.418, -6.015], [2.005, 2.835, -4.01], [0.0, 9.924, -4.01], [2.005, 8.506, -4.01], [0.0, 4.253, -4.01], [6.015, 2.835, -4.01], [4.01, 9.924, -4.01], [6.015, 8.506, -4.01], [4.01, 4.253, -4.01], [4.01, 5.671, -2.005], [2.005, 1.418, -2.005], [4.01, 11.341, -2.005], [2.005, 7.088, -2.005], [8.019, 5.671, -2.005], [6.015, 1.418, -2.005], [8.019, 11.341, -2.005], [6.015, 7.088, -2.005], [6.015, 8.506, 0.0], [4.01, 4.253, 0.0], [6.015, 2.835, 0.0], [4.01, 9.924, 0.0], [2.005, 8.506, 0.0], [0.0, 4.253, 0.0], [2.005, 2.835, 0.0], [0.0, 9.924, 0.0], [0.0, 0.0, 2.005], [6.015, 7.088, 2.005], [0.0, 5.671, 2.005], [6.015, 1.418, 2.005], [4.01, 0.0, 2.005], [2.005, 7.088, 2.005], [4.01, 5.671, 2.005], [2.005, 1.418, 2.005], [2.005, 2.835, 4.01], [0.0, 9.924, 4.01], [2.005, 8.506, 4.01], [0.0, 4.253, 4.01], [6.015, 2.835, 4.01], [4.01, 9.924, 4.01], [6.015, 8.506, 4.01], [4.01, 4.253, 4.01], [4.01, 5.671, 6.015], [2.005, 1.418, 6.015], [4.01, 0.0, 6.015], [2.005, 7.088, 6.015], [0.0, 5.671, 6.015], [6.015, 1.418, 6.015], [0.0, 0.0, 6.015], [6.015, 7.088, 6.015], [8.001, 9.916, 8.02], [4.01, 9.941, 8.023], [8.004, 4.234, 8.019], [4.041, 4.247, 8.033], [2.022, 2.891, 7.986], [5.991, 8.499, 8.009], [2.003, 8.506, 8.024], [6.016, 2.767, 8.072], [4.164, 11.558, 9.881], [7.909, 11.525, 9.885], [7.975, 5.633, 10.029], [2.012, 1.415, 9.931], [2.007, 6.983, 9.992], [5.959, 6.998, 9.998], [3.975, 5.525, 10.146], [6.044, 1.685, 10.24], [4.097, 9.99, 11.764], [0.087, 9.949, 11.771], [2.107, 8.593, 11.774], [6.082, 8.592, 11.798], [2.006, 2.613, 12.028], [3.9, 4.208, 12.28], [7.698, 4.745, 12.36], [0.354, 2.922, 13.797], [5.808, 4.449, 14.021], [4.196, 10.45, 14.11], [0.12, 10.401, 14.114], [6.257, 1.13, 14.164], [2.324, 4.542, 14.189], [0.14, 6.276, 14.195], [2.161, 1.119, 14.249], [2.26, 8.231, 14.271], [6.039, 8.206, 14.301], [2.155, 10.306, 15.615], [6.155, 10.308, 15.671], [0.14, 8.368, 15.642], [0.154, 0.88, 15.848], [6.17, 6.395, 15.834], [2.137, 6.443, 15.828], [4.154, 8.369, 15.852], [4.176, 0.904, 15.816], [6.191, 2.773, 15.883], [4.158, 4.586, 15.992], [2.148, 2.74, 16.036], [0.164, 4.568, 16.068], [4.159, 10.347, 17.612], [0.16, 10.261, 17.604], [0.167, 6.545, 17.634], [4.222, 2.736, 17.658], [4.133, 6.448, 17.615], [2.07, 8.453, 17.624], [6.247, 8.422, 17.62], [0.085, 2.69, 17.682], [6.127, 0.812, 17.662], [2.216, 0.731, 17.672], [6.173, 4.601, 17.75], [2.181, 4.675, 17.754], [2.144, 6.552, 19.513], [2.161, 2.696, 19.505], [2.168, 10.28, 19.523], [6.183, 6.537, 19.489], [6.172, 2.695, 19.561], [6.162, 10.283, 19.477], [0.155, 8.429, 19.549], [0.159, 4.618, 19.532], [0.159, 0.799, 19.452], [4.165, 8.41, 19.42], [4.169, 4.632, 19.517], [4.172, 0.811, 19.603], [0.141, 6.498, 21.291], [0.182, 2.679, 21.362], [0.159, 10.337, 21.384], [4.179, 6.534, 21.34], [4.136, 2.8, 21.337], [4.174, 10.188, 21.311], [2.228, 8.401, 21.329], [2.178, 4.613, 21.322], [2.041, 0.833, 21.362], [6.105, 8.402, 21.315], [6.148, 4.638, 21.329], [6.299, 0.805, 21.363], [2.182, 6.513, 23.115], [2.157, 2.778, 23.186], [2.141, 10.234, 23.171], [6.152, 6.52, 23.129], [6.176, 2.774, 23.162], [6.191, 10.226, 23.176], [0.159, 8.344, 23.112], [0.157, 4.676, 23.126], [0.161, 0.836, 23.313], [4.169, 8.375, 23.219], [4.168, 4.653, 23.184], [4.171, 0.831, 22.97]]}, "structure_relaxed_in_r2scan": {"lattice_angstrom": [[8.019, 0.0, 0.0], [0.0, 11.341, 0.0], [2.154, -1.444, 40.83]], "species": ["Rh", "Rh", "Rh", "Rh", "V", "Rh", "Rh", "V", "V", "V", "V", "V", "Rh", "Rh", "Rh", "Rh", "Rh", "Rh", "Rh", "Rh", "Rh", "Rh", "Rh", "Rh", "Ga", "As", "As", "Ga", "As", "As", "Ga", "Ga", "As", "As", "Ga", "Ga", "As", "As", "As", "Ga", "Ga", "Ga", "Ga", "Ga", "Ga", "As", "As", "As", "As", "Ga", "As", "Ga", "As", "Ga", "As", "Ga", "As", "Ga", "As", "Ga", "As", "Ga", "As", "Ga", "As", "Ga", "As", "Ga", "As", "Ga", "As", "Ga", "As", "Ga", "As", "Ga", "As", "Ga", "As", "Ga", "As", "Ga", "As", "Ga", "As", "Ga", "As", "Ga", "As", "Ga", "As", "Ga", "As", "Ga", "As", "Ga", "As", "Ga", "As", "Ga", "As", "Ga", "As", "Ga", "As", "As", "As", "As", "As", "Ga", "Ga", "Ga", "Ga", "Ga", "Ga", "Ga", "As", "As", "As", "Ga", "As", "As", "As", "Ga", "Ga", "Ga", "As", "As", "Rh", "Ga", "Ga", "Ga", "As", "Ga", "Ga", "As", "As", "As", "Rh", "Rh", "Rh", "Rh", "Rh", "Rh", "Rh", "Rh", "Rh", "Rh", "Rh", "Rh", "V", "V", "V", "V", "V", "Rh", "Rh", "V", "Rh", "Rh", "Rh", "Rh", "Rh", "Rh", "Rh", "Rh", "Rh", "Rh", "Rh", "Rh", "Rh", "Rh", "Rh", "Rh", "V", "V", "V", "V", "V", "V", "Rh", "Rh", "Rh", "Rh", "Rh", "Rh", "Rh", "Rh", "Rh", "Rh", "Rh", "Rh", "Rh", "Rh", "Rh", "Rh", "Rh", "Rh"], "cartesian_positions_angstrom": [[3.887, 2.224, -15.905], [0.143, 2.234, -15.908], [4.026, 6.197, -15.794], [8.021, 6.187, -15.794], [6.035, 4.216, -15.823], [8.036, 9.718, -15.763], [4.011, 9.72, -15.764], [6.017, 11.652, -15.755], [2.007, 4.092, -15.798], [2.018, 0.404, -15.736], [6.024, 7.938, -15.774], [2.017, 7.961, -15.771], [6.025, 2.279, -14.277], [4.045, 4.141, -14.216], [8.004, 4.14, -14.204], [8.014, 0.392, -14.108], [4.033, 0.392, -14.1], [2.014, 2.299, -14.007], [2.015, 6.006, -13.981], [6.024, 6.027, -13.974], [2.014, 9.871, -13.906], [6.024, 9.854, -13.933], [0.012, 7.935, -13.694], [4.016, 7.935, -13.691], [4.244, 2.3, -12.54], [4.024, 5.724, -12.494], [8.023, 5.729, -12.49], [7.809, 2.292, -12.542], [8.02, 10.123, -12.375], [4.026, 10.12, -12.369], [2.013, 7.939, -12.22], [6.024, 7.954, -12.206], [2.013, 3.005, -11.465], [6.012, 1.53, -10.277], [4.132, 11.228, -10.082], [7.9, 11.233, -10.087], [2.008, 1.157, -9.91], [2.011, 7.209, -9.904], [6.02, 7.191, -9.902], [4.001, 5.795, -9.97], [0.021, 5.796, -9.968], [6.016, 2.758, -8.109], [2.007, 2.784, -8.034], [2.006, 8.596, -7.938], [6.018, 8.561, -7.925], [4.017, 4.218, -8.081], [8.016, 4.217, -8.081], [4.036, 9.942, -8.002], [7.998, 9.944, -8.005], [0.0, 0.0, -6.015], [6.015, 7.088, -6.015], [0.0, 5.671, -6.015], [6.015, 1.418, -6.015], [4.01, 0.0, -6.015], [2.005, 7.088, -6.015], [4.01, 5.671, -6.015], [2.005, 1.418, -6.015], [2.005, 2.835, -4.01], [0.0, 9.924, -4.01], [2.005, 8.506, -4.01], [0.0, 4.253, -4.01], [6.015, 2.835, -4.01], [4.01, 9.924, -4.01], [6.015, 8.506, -4.01], [4.01, 4.253, -4.01], [4.01, 5.671, -2.005], [2.005, 1.418, -2.005], [4.01, 11.341, -2.005], [2.005, 7.088, -2.005], [8.019, 5.671, -2.005], [6.015, 1.418, -2.005], [8.019, 11.341, -2.005], [6.015, 7.088, -2.005], [6.015, 8.506, 0.0], [4.01, 4.253, 0.0], [6.015, 2.835, 0.0], [4.01, 9.924, 0.0], [2.005, 8.506, 0.0], [0.0, 4.253, 0.0], [2.005, 2.835, 0.0], [0.0, 9.924, 0.0], [0.0, 0.0, 2.005], [6.015, 7.088, 2.005], [0.0, 5.671, 2.005], [6.015, 1.418, 2.005], [4.01, 0.0, 2.005], [2.005, 7.088, 2.005], [4.01, 5.671, 2.005], [2.005, 1.418, 2.005], [2.005, 2.835, 4.01], [0.0, 9.924, 4.01], [2.005, 8.506, 4.01], [0.0, 4.253, 4.01], [6.015, 2.835, 4.01], [4.01, 9.924, 4.01], [6.015, 8.506, 4.01], [4.01, 4.253, 4.01], [4.01, 5.671, 6.015], [2.005, 1.418, 6.015], [4.01, 0.0, 6.015], [2.005, 7.088, 6.015], [0.0, 5.671, 6.015], [6.015, 1.418, 6.015], [0.0, 0.0, 6.015], [6.015, 7.088, 6.015], [7.996, 9.921, 8.018], [4.009, 9.951, 8.028], [8.002, 4.237, 8.005], [4.044, 4.253, 8.027], [2.023, 2.896, 7.984], [5.988, 8.5, 8.017], [2.002, 8.516, 8.024], [6.016, 2.774, 8.069], [4.163, 11.576, 9.893], [7.888, 11.528, 9.885], [7.993, 5.634, 10.019], [1.991, 1.417, 9.927], [2.015, 6.999, 9.99], [5.966, 6.994, 9.998], [3.97, 5.532, 10.148], [6.042, 1.712, 10.24], [4.101, 9.991, 11.762], [0.085, 9.962, 11.77], [2.101, 8.596, 11.791], [6.094, 8.586, 11.802], [2.025, 2.599, 12.035], [3.899, 4.204, 12.27], [7.71, 4.742, 12.349], [0.304, 2.865, 13.755], [5.822, 4.428, 14.051], [4.201, 10.472, 14.11], [0.129, 10.404, 14.126], [6.272, 1.169, 14.166], [2.342, 4.535, 14.227], [0.154, 6.281, 14.192], [2.185, 1.125, 14.244], [2.249, 8.205, 14.269], [6.06, 8.196, 14.281], [2.167, 10.296, 15.615], [6.161, 10.293, 15.662], [0.149, 8.362, 15.726], [0.159, 0.894, 15.872], [6.174, 6.399, 15.821], [2.143, 6.443, 15.864], [4.162, 8.356, 15.822], [4.184, 0.867, 15.892], [6.178, 2.751, 15.944], [4.166, 4.581, 16.006], [2.176, 2.727, 16.019], [0.174, 4.553, 16.01], [4.163, 10.27, 17.626], [0.158, 10.276, 17.634], [0.138, 6.456, 17.617], [4.162, 2.737, 17.624], [4.168, 6.476, 17.627], [2.144, 8.448, 17.618], [6.193, 8.403, 17.614], [0.14, 2.695, 17.692], [6.184, 0.771, 17.655], [2.182, 0.735, 17.67], [6.208, 4.628, 17.753], [2.162, 4.639, 17.761], [2.167, 6.538, 19.497], [2.161, 2.679, 19.523], [2.165, 10.265, 19.506], [6.176, 6.528, 19.505], [6.185, 2.682, 19.532], [6.173, 10.265, 19.475], [0.16, 8.408, 19.501], [0.163, 4.62, 19.549], [0.163, 0.787, 19.507], [4.169, 8.396, 19.492], [4.178, 4.613, 19.528], [4.173, 0.796, 19.537], [0.16, 6.52, 21.327], [0.145, 2.696, 21.361], [0.159, 10.262, 21.371], [4.159, 6.5, 21.336], [4.169, 2.729, 21.344], [4.166, 10.252, 21.334], [2.168, 8.381, 21.336], [2.178, 4.622, 21.326], [2.134, 0.805, 21.359], [6.174, 8.392, 21.33], [6.166, 4.616, 21.334], [6.207, 0.796, 21.355], [2.171, 6.503, 23.156], [2.163, 2.757, 23.174], [2.15, 10.227, 23.174], [6.169, 6.507, 23.149], [6.177, 2.752, 23.181], [6.189, 10.224, 23.176], [0.16, 8.358, 23.18], [0.161, 4.643, 23.159], [0.161, 0.822, 23.205], [4.17, 8.37, 23.172], [4.17, 4.635, 23.178], [4.171, 0.811, 23.086]]}}, {"contact_face": "(210)", "contact_strains_percent": [0.2, -5.0], "area_angstrom2": 90.9, "formula": "As56Ga57Rh72V21", "electron_barrier_eV": 0.59, "hole_barrier_eV": 0.64, "interface_energy_J_per_m2": 0.8, "rough_electron_barriers_at_the_semiconductors_upper_and_lower_faces_from_the_field_in_its_middle_eV": [0.66, 0.52], "k_mesh": [4, 2, 1], "largest_force_eV_per_angstrom": 0.075, "relaxation_settled": true, "thickest_mixed_layer_angstrom": 2.4, "contact_atoms": 93, "contact_atoms_over_3.6_angstrom_from_the_semiconductors": 50, "structure_from_the_learned_potential": {"lattice_angstrom": [[8.019, 0.0, 0.0], [0.0, 11.341, 0.0], [0.193, -3.61, 41.423]], "species": ["V", "V", "V", "Rh", "Rh", "Rh", "Rh", "Rh", "Rh", "Rh", "Rh", "Rh", "V", "V", "V", "Rh", "Ga", "Rh", "Rh", "Rh", "Rh", "Rh", "Rh", "As", "Rh", "Ga", "Ga", "Rh", "Ga", "Ga", "As", "As", "Rh", "As", "As", "As", "As", "As", "Ga", "Ga", "Ga", "Ga", "Ga", "Ga", "Ga", "Ga", "As", "As", "As", "As", "Ga", "As", "Ga", "As", "Ga", "As", "Ga", "As", "Ga", "As", "Ga", "As", "Ga", "As", "Ga", "As", "Ga", "As", "Ga", "As", "Ga", "As", "Ga", "As", "Ga", "As", "Ga", "As", "Ga", "As", "Ga", "As", "Ga", "As", "Ga", "As", "Ga", "As", "Ga", "As", "Ga", "As", "Ga", "As", "Ga", "As", "Ga", "As", "Ga", "As", "Ga", "As", "Ga", "As", "Ga", "As", "As", "As", "As", "As", "Ga", "Ga", "Ga", "Ga", "Ga", "Ga", "Ga", "Ga", "As", "As", "As", "As", "As", "Ga", "Ga", "Ga", "As", "Ga", "As", "As", "Ga", "Rh", "Rh", "Ga", "As", "As", "Ga", "Ga", "As", "As", "Rh", "Rh", "Rh", "Rh", "Rh", "Rh", "Rh", "V", "Rh", "Rh", "V", "V", "Rh", "Rh", "Rh", "Rh", "Rh", "Rh", "V", "V", "V", "Rh", "Rh", "Rh", "Rh", "Rh", "Rh", "Rh", "Rh", "Rh", "V", "V", "V", "Rh", "Rh", "Rh", "Rh", "Rh", "Rh", "Rh", "Rh", "Rh", "V", "V", "V", "Rh", "Rh", "Rh", "Rh", "Rh", "Rh", "Rh", "Rh", "Rh", "V", "V", "V", "Rh", "Rh", "Rh", "Rh", "Rh", "Rh", "Rh", "Rh", "Rh"], "cartesian_positions_angstrom": [[0.428, 10.557, -16.406], [0.442, 3.108, -16.357], [0.414, 6.809, -16.24], [4.419, 8.728, -16.339], [4.434, 4.951, -16.334], [4.473, 1.136, -16.275], [2.803, 6.877, -15.553], [2.826, 10.629, -15.447], [6.879, 4.897, -15.461], [2.891, 3.069, -15.41], [6.828, 8.692, -15.449], [7.017, 0.963, -15.436], [5.282, 6.735, -14.768], [5.238, 10.592, -14.705], [5.27, 3.131, -14.632], [1.264, 4.952, -14.618], [1.5, 1.242, -14.502], [1.194, 8.834, -14.496], [7.77, 2.882, -13.815], [3.642, 5.175, -13.732], [7.645, 6.808, -13.719], [3.883, 8.607, -13.714], [4.015, 1.157, -13.663], [7.519, 10.463, -13.712], [6.089, 4.736, -12.846], [2.055, 7.088, -12.848], [2.236, 10.417, -12.822], [2.264, 2.928, -12.362], [5.921, 2.128, -12.294], [5.582, 7.39, -12.348], [0.452, 4.642, -12.241], [4.677, 10.444, -12.209], [0.564, 0.685, -12.159], [4.094, 4.208, -11.618], [2.103, 1.574, -10.346], [2.045, 7.157, -10.165], [6.099, 1.425, -9.946], [6.022, 7.059, -9.974], [4.061, 11.439, -9.983], [-0.001, 11.237, -9.99], [0.084, 5.733, -9.946], [3.966, 5.737, -9.717], [1.953, 2.76, -8.094], [2.032, 8.458, -8.068], [6.002, 8.546, -8.013], [6.022, 2.876, -7.979], [3.989, 9.938, -8.046], [0.01, 4.241, -8.023], [0.042, 9.886, -8.009], [3.964, 4.169, -7.907], [0.0, 0.0, -6.015], [6.015, 7.088, -6.015], [0.0, 5.671, -6.015], [6.015, 1.418, -6.015], [4.01, 0.0, -6.015], [2.005, 7.088, -6.015], [4.01, 5.671, -6.015], [2.005, 1.418, -6.015], [2.005, 2.835, -4.01], [0.0, 9.924, -4.01], [2.005, 8.506, -4.01], [0.0, 4.253, -4.01], [6.015, 2.835, -4.01], [4.01, 9.924, -4.01], [6.015, 8.506, -4.01], [4.01, 4.253, -4.01], [4.01, 5.671, -2.005], [2.005, 1.418, -2.005], [4.01, 11.341, -2.005], [2.005, 7.088, -2.005], [8.019, 5.671, -2.005], [6.015, 1.418, -2.005], [8.019, 11.341, -2.005], [6.015, 7.088, -2.005], [6.015, 8.506, 0.0], [4.01, 4.253, 0.0], [6.015, 2.835, 0.0], [4.01, 9.924, 0.0], [2.005, 8.506, 0.0], [0.0, 4.253, 0.0], [2.005, 2.835, 0.0], [0.0, 9.924, 0.0], [0.0, 0.0, 2.005], [6.015, 7.088, 2.005], [0.0, 5.671, 2.005], [6.015, 1.418, 2.005], [4.01, 0.0, 2.005], [2.005, 7.088, 2.005], [4.01, 5.671, 2.005], [2.005, 1.418, 2.005], [2.005, 2.835, 4.01], [0.0, 9.924, 4.01], [2.005, 8.506, 4.01], [0.0, 4.253, 4.01], [6.015, 2.835, 4.01], [4.01, 9.924, 4.01], [6.015, 8.506, 4.01], [4.01, 4.253, 4.01], [4.01, 5.671, 6.015], [2.005, 1.418, 6.015], [4.01, 0.0, 6.015], [2.005, 7.088, 6.015], [0.0, 5.671, 6.015], [6.015, 1.418, 6.015], [0.0, 0.0, 6.015], [6.015, 7.088, 6.015], [0.006, 9.924, 8.008], [4.006, 4.25, 8.024], [4.0, 9.918, 8.033], [8.007, 4.235, 8.03], [1.998, 8.496, 8.008], [5.996, 2.828, 8.015], [6.016, 8.51, 8.018], [2.007, 2.827, 8.032], [0.029, 11.342, 10.001], [4.006, 11.356, 10.028], [8.014, 5.689, 10.008], [4.046, 5.646, 10.038], [2.024, 7.04, 9.991], [6.025, 1.387, 10.014], [6.004, 7.113, 10.055], [2.004, 1.465, 10.095], [7.922, 9.926, 11.972], [1.904, 8.509, 11.91], [5.933, 2.824, 11.97], [5.837, 8.583, 12.025], [4.008, 4.316, 12.097], [1.915, 2.985, 12.066], [3.753, 10.093, 12.159], [7.804, 4.412, 12.159], [0.188, 11.496, 13.864], [4.419, 8.397, 13.995], [0.446, 2.767, 14.06], [4.459, 5.779, 14.108], [2.226, 7.199, 14.059], [5.964, 1.477, 14.166], [7.596, 5.162, 14.644], [3.615, 10.681, 14.74], [7.474, 8.833, 14.948], [2.796, 2.991, 14.955], [1.806, 0.824, 15.498], [6.127, 10.759, 15.508], [6.143, 6.927, 15.575], [1.948, 5.218, 15.545], [1.862, 8.968, 15.654], [6.193, 3.296, 15.673], [4.38, 1.363, 16.258], [0.427, 3.176, 16.592], [4.441, 8.852, 16.588], [4.455, 5.111, 16.581], [0.46, 6.971, 16.652], [0.338, 10.783, 16.711], [6.761, 1.313, 17.377], [6.836, 8.863, 17.419], [6.87, 5.142, 17.419], [2.834, 7.01, 17.413], [2.84, 3.222, 17.416], [2.878, 10.764, 17.462], [5.255, 10.758, 18.107], [5.262, 6.967, 18.154], [5.271, 3.237, 18.136], [1.238, 1.314, 18.197], [1.265, 5.103, 18.214], [1.252, 8.9, 18.264], [3.693, 8.87, 19.126], [3.703, 1.351, 19.046], [3.67, 5.094, 19.118], [7.664, 10.777, 19.136], [7.69, 3.21, 19.1], [7.7, 7.003, 19.125], [2.131, 10.778, 19.94], [2.105, 3.201, 19.996], [2.127, 6.999, 19.91], [6.111, 8.878, 20.011], [6.113, 1.336, 19.981], [6.113, 5.103, 19.968], [0.522, 8.891, 20.825], [0.517, 1.317, 20.809], [0.52, 5.102, 20.811], [4.53, 10.782, 20.806], [4.524, 3.215, 20.813], [4.522, 6.988, 20.836], [6.942, 10.77, 21.678], [6.945, 3.207, 21.61], [6.95, 7.002, 21.669], [2.944, 8.895, 21.684], [2.944, 1.329, 21.642], [2.934, 5.095, 21.685], [5.355, 8.898, 22.558], [5.368, 1.315, 22.531], [5.367, 5.092, 22.518], [1.366, 10.778, 22.526], [1.34, 3.209, 22.537], [1.366, 7.004, 22.532], [3.773, 10.766, 23.394], [3.769, 3.229, 23.365], [3.775, 7.001, 23.405], [7.796, 8.887, 23.378], [7.795, 1.305, 23.394], [7.79, 5.113, 23.38], [2.208, 8.916, 24.284], [2.213, 1.316, 24.225], [2.184, 5.122, 24.248], [6.224, 10.757, 24.3], [6.217, 3.213, 24.22], [6.204, 6.986, 24.206]]}, "structure_relaxed_in_r2scan": {"lattice_angstrom": [[8.019, 0.0, 0.0], [0.0, 11.341, 0.0], [0.149, -3.625, 41.44]], "species": ["V", "V", "V", "Rh", "Rh", "Rh", "Rh", "Rh", "Rh", "Rh", "Rh", "Rh", "V", "V", "V", "Rh", "Ga", "Rh", "Rh", "Rh", "Rh", "Rh", "Rh", "As", "Rh", "Ga", "Ga", "Rh", "Ga", "Ga", "As", "As", "Rh", "As", "As", "As", "As", "As", "Ga", "Ga", "Ga", "Ga", "Ga", "Ga", "Ga", "Ga", "As", "As", "As", "As", "Ga", "As", "Ga", "As", "Ga", "As", "Ga", "As", "Ga", "As", "Ga", "As", "Ga", "As", "Ga", "As", "Ga", "As", "Ga", "As", "Ga", "As", "Ga", "As", "Ga", "As", "Ga", "As", "Ga", "As", "Ga", "As", "Ga", "As", "Ga", "As", "Ga", "As", "Ga", "As", "Ga", "As", "Ga", "As", "Ga", "As", "Ga", "As", "Ga", "As", "Ga", "As", "Ga", "As", "Ga", "As", "As", "As", "As", "As", "Ga", "Ga", "Ga", "Ga", "Ga", "Ga", "Ga", "Ga", "As", "As", "As", "As", "As", "Ga", "Ga", "Ga", "As", "Ga", "As", "As", "Ga", "Rh", "Rh", "Ga", "As", "As", "Ga", "Ga", "As", "As", "Rh", "Rh", "Rh", "Rh", "Rh", "Rh", "Rh", "V", "Rh", "Rh", "V", "V", "Rh", "Rh", "Rh", "Rh", "Rh", "Rh", "V", "V", "V", "Rh", "Rh", "Rh", "Rh", "Rh", "Rh", "Rh", "Rh", "Rh", "V", "V", "V", "Rh", "Rh", "Rh", "Rh", "Rh", "Rh", "Rh", "Rh", "Rh", "V", "V", "V", "Rh", "Rh", "Rh", "Rh", "Rh", "Rh", "Rh", "Rh", "Rh", "V", "V", "V", "Rh", "Rh", "Rh", "Rh", "Rh", "Rh", "Rh", "Rh", "Rh"], "cartesian_positions_angstrom": [[0.463, 10.554, -16.452], [0.485, 3.104, -16.369], [0.449, 6.806, -16.227], [4.467, 8.725, -16.331], [4.479, 4.944, -16.3], [4.512, 1.144, -16.25], [2.824, 6.888, -15.609], [2.875, 10.622, -15.455], [6.933, 4.871, -15.464], [2.945, 3.071, -15.377], [6.884, 8.697, -15.479], [7.05, 0.975, -15.465], [5.341, 6.763, -14.838], [5.268, 10.601, -14.693], [5.321, 3.105, -14.674], [1.317, 4.967, -14.624], [1.503, 1.224, -14.54], [1.232, 8.816, -14.541], [7.819, 2.894, -13.816], [3.671, 5.409, -13.633], [7.656, 6.802, -13.728], [3.884, 8.529, -13.72], [3.971, 1.146, -13.666], [7.554, 10.478, -13.758], [6.093, 4.685, -12.863], [1.996, 7.173, -12.741], [2.268, 10.413, -12.88], [2.274, 2.973, -12.342], [5.948, 2.12, -12.302], [5.538, 7.283, -12.35], [0.431, 4.697, -12.266], [4.672, 10.399, -12.213], [0.601, 0.678, -12.168], [4.089, 4.242, -11.614], [2.124, 1.589, -10.391], [2.025, 7.172, -10.105], [6.069, 1.432, -9.944], [6.009, 7.05, -9.967], [4.054, 11.433, -10.006], [-0.057, 11.212, -10.036], [0.076, 5.727, -9.954], [3.954, 5.73, -9.706], [1.938, 2.738, -8.114], [2.012, 8.487, -8.039], [5.983, 8.547, -8.018], [6.015, 2.881, -7.986], [3.978, 9.95, -8.043], [0.009, 4.242, -8.021], [0.015, 9.896, -8.007], [3.946, 4.164, -7.895], [0.0, 0.0, -6.015], [6.015, 7.088, -6.015], [0.0, 5.671, -6.015], [6.015, 1.418, -6.015], [4.01, 0.0, -6.015], [2.005, 7.088, -6.015], [4.01, 5.671, -6.015], [2.005, 1.418, -6.015], [2.005, 2.835, -4.01], [0.0, 9.924, -4.01], [2.005, 8.506, -4.01], [0.0, 4.253, -4.01], [6.015, 2.835, -4.01], [4.01, 9.924, -4.01], [6.015, 8.506, -4.01], [4.01, 4.253, -4.01], [4.01, 5.671, -2.005], [2.005, 1.418, -2.005], [4.01, 11.341, -2.005], [2.005, 7.088, -2.005], [8.019, 5.671, -2.005], [6.015, 1.418, -2.005], [8.019, 11.341, -2.005], [6.015, 7.088, -2.005], [6.015, 8.506, 0.0], [4.01, 4.253, 0.0], [6.015, 2.835, 0.0], [4.01, 9.924, 0.0], [2.005, 8.506, 0.0], [0.0, 4.253, 0.0], [2.005, 2.835, 0.0], [0.0, 9.924, 0.0], [0.0, 0.0, 2.005], [6.015, 7.088, 2.005], [0.0, 5.671, 2.005], [6.015, 1.418, 2.005], [4.01, 0.0, 2.005], [2.005, 7.088, 2.005], [4.01, 5.671, 2.005], [2.005, 1.418, 2.005], [2.005, 2.835, 4.01], [0.0, 9.924, 4.01], [2.005, 8.506, 4.01], [0.0, 4.253, 4.01], [6.015, 2.835, 4.01], [4.01, 9.924, 4.01], [6.015, 8.506, 4.01], [4.01, 4.253, 4.01], [4.01, 5.671, 6.015], [2.005, 1.418, 6.015], [4.01, 0.0, 6.015], [2.005, 7.088, 6.015], [0.0, 5.671, 6.015], [6.015, 1.418, 6.015], [0.0, 0.0, 6.015], [6.015, 7.088, 6.015], [0.0, 9.93, 8.005], [4.008, 4.263, 8.021], [3.997, 9.921, 8.023], [8.008, 4.253, 8.033], [1.995, 8.509, 7.999], [6.0, 2.844, 8.004], [6.012, 8.511, 8.027], [2.004, 2.842, 8.029], [0.031, 11.372, 9.987], [4.005, 11.343, 10.029], [8.026, 5.685, 10.041], [4.049, 5.682, 10.03], [2.019, 7.06, 9.971], [6.01, 1.392, 9.976], [6.021, 7.134, 10.066], [2.014, 1.479, 10.076], [7.949, 9.973, 11.976], [1.909, 8.526, 11.896], [5.883, 2.823, 11.93], [5.842, 8.658, 12.02], [3.98, 4.346, 12.082], [1.878, 3.03, 12.032], [3.742, 10.128, 12.174], [7.729, 4.421, 12.176], [0.295, 11.537, 13.867], [4.476, 8.45, 14.037], [0.514, 2.832, 14.073], [4.446, 5.809, 14.107], [2.287, 7.224, 14.014], [6.143, 1.504, 14.084], [7.567, 5.135, 14.714], [3.652, 10.741, 14.772], [7.456, 8.83, 14.961], [2.91, 3.049, 14.989], [1.862, 0.927, 15.542], [6.145, 10.784, 15.532], [6.119, 6.928, 15.631], [1.956, 5.233, 15.527], [1.891, 8.935, 15.667], [6.173, 3.228, 15.685], [4.423, 1.309, 16.493], [0.428, 3.142, 16.61], [4.445, 8.864, 16.622], [4.458, 5.073, 16.584], [0.456, 6.971, 16.654], [0.389, 10.792, 16.705], [6.818, 1.296, 17.376], [6.831, 8.862, 17.41], [6.85, 5.097, 17.434], [2.843, 6.994, 17.416], [2.842, 3.195, 17.439], [2.854, 10.743, 17.485], [5.25, 10.759, 18.149], [5.254, 6.944, 18.12], [5.273, 3.206, 18.161], [1.245, 1.302, 18.214], [1.253, 5.096, 18.171], [1.241, 8.873, 18.249], [3.691, 8.867, 19.142], [3.685, 1.336, 19.095], [3.668, 5.071, 19.114], [7.677, 10.753, 19.128], [7.705, 3.203, 19.108], [7.699, 6.986, 19.11], [2.129, 10.75, 19.948], [2.101, 3.202, 20.026], [2.123, 6.981, 19.898], [6.111, 8.867, 20.017], [6.117, 1.316, 19.99], [6.115, 5.096, 19.982], [0.522, 8.877, 20.818], [0.52, 1.304, 20.818], [0.519, 5.098, 20.812], [4.527, 10.766, 20.834], [4.526, 3.197, 20.81], [4.519, 6.972, 20.846], [6.95, 10.753, 21.675], [6.945, 3.196, 21.618], [6.943, 6.993, 21.671], [2.942, 8.874, 21.678], [2.939, 1.315, 21.662], [2.931, 5.084, 21.674], [5.349, 8.89, 22.574], [5.364, 1.302, 22.551], [5.358, 5.082, 22.523], [1.37, 10.757, 22.545], [1.343, 3.199, 22.534], [1.365, 6.995, 22.545], [3.768, 10.755, 23.413], [3.763, 3.216, 23.386], [3.773, 6.986, 23.387], [7.794, 8.868, 23.374], [7.796, 1.293, 23.388], [7.786, 5.103, 23.372], [2.21, 8.895, 24.301], [2.217, 1.289, 24.244], [2.186, 5.128, 24.235], [6.233, 10.736, 24.304], [6.202, 3.206, 24.204], [6.193, 6.97, 24.227]]}}], "notes_on_the_results": {"notes": ["in 1 of its 3 cells the two crystals have mixed, so the interface isn't abrupt: the barrier there is that of the mixed layer found, and not of the contact's own crystal and face, and the interface energy includes the heat of that reaction, as far as this thin cell and short search let it go", "the search could add or remove atoms at the chemical potentials given, as if from a reservoir, and the interface energy includes what that gained; had the two crystals been their only source, with pure elements left over, the same cells would give 0.83 J/m², or less if those elements reacted in turn", "the calculated gap is 0.2 to 0.4 eV narrower than the measured one"]}, "run_times": ["structure search with the learned potential PET-MAD, 5 runs (95 to 222 atoms): 436 to 1,000 s each on 16 vCPUs (AMD EPYC).", "r²SCAN relaxation in our DFT code, 3 runs (198 to 222 atoms): 201 to 505 s each on 60 vCPUs (AMD EPYC, Intel Xeon).", "r²SCAN single point in our DFT code (222 atoms): 893 s on 60 vCPUs (AMD EPYC).", "r²SCAN single point in our DFT code, 2 runs (198 to 206 atoms): 193 to 300 s each on 60 vCPUs (AMD EPYC, Intel Xeon)."]}